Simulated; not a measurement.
{"material": "amorphous Ga₇₉Ge₂₁ oxide", "family": "amorphous oxide semiconductors", "design": {"base": "Ga", "second": "Ge", "second_percent": 21, "third": null, "third_percent": 0, "fourth": null, "fourth_percent": 0}, "nominal_atomic_percent": {"Ga": 30.33, "Ge": 8.06, "O": 61.61}, "method": "One cell of this glass, which learned potentials quenched from the melt and DFT then relaxed. One cell's values scatter about the glass's. Springs kept the hot anions from pairing. So fast a quench leaves more disorder than a real glass has, and the composition may really crystallise or unmix. VASP then calculated the cells in r²SCAN+rVV10 at one k-point, without spin. A cell counts as relaxed if no force is over 0.15 eV/Å. A learned potential proposes how the ions follow a strain or a field, and directions in which it slides are pinned. That can leave one cell's modulus a fifth too high. The moduli are Voigt's averages, an upper bound. Neighbours are counted within 1.32 times the cation's usual distance to its three nearest anions, and their means are over the cations. The mean bond length averages each kind of bond's median. The formation energy is from the elements' crystals and molecules, whose runs had their own cutoff and k-meshes, with no correction. The electrons' responses are plain r²SCAN's. The spectrum is of independent electrons on a finer mesh, with the empty bands raised by HSE06's shift. Tauc's line is fitted where α is 30,000 to 200,000 per cm, and no gap is given where it ends well below the cells' lowest transitions. The index is at 633 nm, from ε∞ in a finite field, with that spectrum's dispersion.", "check_against_measurements": {"summary": "Against measurements on dense films and bulk glasses of oxides and oxynitrides, this method's mean error, and its root-mean-square error in a change, were: density 1% low and 5% (45 cases); Young's modulus 18% low and 21% (29 cases); index 1% high and 3% (34 cases); dielectric constant κ 3% low and 37% (76 cases); Tauc gap 13% low and 23% (31 cases, and 1 with no value). Over amorphous materials of all sorts, they were 1% high and 2% for 50 bond lengths, and 1% high and 13% for 53 coordination numbers. No formation energy or thermal conductivity was compared.", "properties": {"density": {"bar": "met", "least_change_taken_as_resolved": "12%"}, "Young's modulus": {"bar": "missed, with an error in a change of 21% (23% among films), against a bar of 11% and 64% for predicting no change", "least_change_taken_as_resolved": "26%"}, "refractive index": {"bar": "missed, with an error in a change of 4.1% among films, against a bar of 3.5% and 19% for predicting no change", "least_change_taken_as_resolved": "7%"}, "dielectric constant κ": {"bar": "missed, with an error in a change of 37% (45% among films), against a bar of 15% and 90% for predicting no change", "least_change_taken_as_resolved": "57%"}, "mean bond length": {"bar": "missed, with an error in a change of 2.7% among films, against a bar of 2% and 22% for predicting no change", "least_change_taken_as_resolved": "4%"}, "mean coordination number": {"bar": "missed, with an error in a change of 13% (15% among films), against a bar of 10% and 69% for predicting no change", "least_change_taken_as_resolved": "17%"}}}, "atoms_in_the_cell": {"Ga": 30, "Ge": 8, "O": 61}, "density_g_per_cm3": 5.191, "youngs_modulus_gpa": 107.188, "mean_coordination": 4.737, "mean_bond_length_angstrom": 1.878, "formation_energy_ev_per_atom": -1.937, "static_dielectric_constant": 13.349, "refractive_index": 1.882, "bulk_modulus_gpa": 90.404, "shear_modulus_gpa": 41.15, "electronic_dielectric_constant": 3.446, "hse06_gap_between_levels_at_gamma_ev": 3.718, "failures": [], "structure_from_the_learned_potential": {"cubic_cell_side_angstrom": 10.601, "positions_angstrom": {"Ga": [[7.211, 3.484, 1.457], [7.381, 0.596, 1.832], [1.542, 5.578, 0.674], [4.985, 5.553, 7.295], [5.867, 2.34, 6.732], [7.913, 3.619, 7.914], [7.233, 8.225, 0.784], [2.433, 9.21, 9.015], [7.88, 5.975, 3.604], [6.719, 8.838, 3.956], [2.798, 1.928, 5.551], [10.027, 4.939, 5.495], [4.901, 7.758, 9.779], [4.698, 1.098, 0.604], [9.25, 2.305, 10.306], [6.927, 10.586, 8.901], [2.816, 3.128, 2.505], [9.36, 0.993, 7.266], [1.392, 7.287, 3.463], [1.911, 9.322, 5.867], [7.129, 5.444, 9.795], [4.152, 0.525, 8.153], [10.558, 3.177, 2.564], [1.913, 1.778, 10.278], [4.54, 7.132, 4.37], [5.183, 3.988, 4.124], [9.828, 10.115, 10.312], [7.889, 6.697, 6.919], [8.103, 2.89, 4.643], [5.036, 8.642, 6.76]], "Ge": [[0.865, 3.424, 7.796], [3.372, 8.976, 1.641], [10.29, 8.756, 7.688], [9.755, 6.888, 1.012], [4.678, 5.56, 1.102], [8.973, 0.122, 4.349], [1.264, 0.048, 3.318], [2.0, 6.325, 6.415]], "O": [[7.912, 1.262, 3.451], [3.965, 8.247, 8.272], [6.439, 8.966, 9.894], [3.174, 8.372, 10.594], [2.944, 0.379, 9.65], [4.65, 10.162, 1.644], [1.928, 9.974, 1.849], [6.141, 1.936, 1.552], [3.249, 5.546, 0.132], [4.107, 1.871, 6.88], [5.447, 1.047, 9.516], [7.118, 4.263, 3.235], [9.09, 3.049, 1.447], [5.986, 3.992, 7.533], [7.413, 1.7, 7.609], [8.805, 7.974, 7.783], [1.271, 1.883, 2.92], [3.58, 2.878, 4.176], [4.789, 5.446, 5.16], [5.513, 6.131, 9.114], [0.549, 9.132, 9.243], [1.148, 5.976, 4.818], [3.136, 7.614, 5.673], [6.087, 7.09, 6.731], [1.091, 7.793, 7.037], [6.047, 4.591, 0.554], [9.229, 1.422, 5.489], [7.162, 9.411, 2.239], [6.393, 7.062, 3.553], [1.38, 4.208, 1.947], [8.274, 0.656, 0.228], [8.602, 3.822, 6.202], [7.947, 6.525, 0.488], [2.705, 10.137, 7.31], [9.899, 2.552, 8.297], [8.846, 10.398, 8.625], [10.513, 5.761, 10.471], [0.982, 7.116, 1.692], [8.683, 6.264, 5.292], [9.259, 8.614, 0.644], [3.247, 2.225, 0.929], [0.179, 1.18, 10.581], [8.146, 5.457, 8.255], [1.737, 3.322, 9.286], [1.312, 2.515, 6.397], [10.576, 10.136, 6.636], [8.126, 9.362, 4.975], [10.117, 10.56, 3.063], [1.055, 8.9, 4.25], [0.5, 5.036, 7.076], [9.723, 3.814, 4.026], [5.711, 10.223, 7.428], [5.125, 8.925, 4.874], [5.325, 7.235, 1.015], [3.12, 5.398, 7.36], [6.234, 2.67, 4.98], [9.341, 6.516, 2.693], [3.32, 7.648, 2.91], [4.245, 4.617, 2.542], [2.324, 0.307, 4.761], [7.871, 3.473, 9.866]]}}, "structure_relaxed_by_dft": {"cubic_cell_side_angstrom": 10.529, "positions_angstrom": {"Ga": [[7.137, 3.463, 1.457], [7.301, 0.584, 1.795], [1.53, 5.462, 0.536], [4.944, 5.497, 7.23], [5.85, 2.247, 6.697], [7.856, 3.604, 7.853], [7.184, 8.146, 0.782], [2.425, 9.146, 8.95], [7.871, 5.951, 3.562], [6.653, 8.777, 3.933], [2.75, 1.886, 5.55], [9.976, 4.912, 5.45], [4.887, 7.711, 9.684], [4.645, 1.073, 0.608], [9.175, 2.306, 10.216], [6.948, 0.019, 8.855], [2.793, 3.138, 2.533], [9.384, 1.041, 7.188], [1.239, 7.171, 3.371], [1.856, 9.232, 5.831], [7.089, 5.375, 9.735], [4.129, 0.534, 8.122], [10.482, 3.132, 2.525], [1.904, 1.795, 10.277], [4.465, 7.068, 4.334], [5.16, 3.948, 4.128], [9.809, 10.054, 10.297], [7.837, 6.658, 6.866], [8.056, 2.87, 4.585], [5.019, 8.619, 6.689]], "Ge": [[0.88, 3.474, 7.813], [3.364, 8.875, 1.634], [10.163, 8.763, 7.684], [9.716, 6.817, 0.961], [4.628, 5.55, 1.118], [8.919, 0.102, 4.292], [1.248, 0.012, 3.272], [1.95, 6.289, 6.401]], "O": [[7.867, 1.255, 3.4], [3.944, 8.187, 8.173], [6.424, 8.914, 9.805], [3.176, 8.303, 10.501], [2.934, 0.398, 9.635], [4.646, 10.069, 1.662], [1.929, 9.907, 1.789], [6.062, 1.93, 1.571], [3.258, 5.502, 0.072], [4.056, 1.903, 6.877], [5.435, 1.059, 9.463], [7.062, 4.243, 3.236], [9.008, 3.037, 1.422], [5.959, 3.935, 7.458], [7.43, 1.657, 7.575], [8.688, 7.952, 7.766], [1.259, 1.858, 2.919], [3.545, 2.861, 4.197], [4.739, 5.398, 5.165], [5.501, 6.085, 9.027], [0.566, 9.06, 9.223], [1.114, 5.893, 4.78], [3.073, 7.561, 5.635], [6.045, 7.053, 6.651], [1.032, 7.755, 7.007], [5.971, 4.563, 0.568], [9.226, 1.424, 5.401], [7.156, 9.333, 2.232], [6.345, 6.996, 3.525], [1.361, 4.193, 1.915], [8.176, 0.646, 0.159], [8.567, 3.789, 6.154], [7.9, 6.425, 0.544], [2.676, 10.098, 7.271], [9.848, 2.575, 8.292], [8.913, 10.318, 8.544], [10.399, 5.655, 10.317], [1.002, 7.057, 1.552], [8.654, 6.255, 5.251], [9.187, 8.534, 0.612], [3.245, 2.247, 0.963], [0.179, 1.191, 0.042], [8.134, 5.429, 8.204], [1.69, 3.392, 9.349], [1.276, 2.491, 6.441], [0.017, 10.078, 6.56], [8.053, 9.305, 4.976], [10.028, 10.458, 2.965], [1.014, 8.806, 4.171], [0.479, 5.052, 7.074], [9.649, 3.822, 3.962], [5.703, 10.202, 7.354], [5.039, 8.885, 4.809], [5.301, 7.22, 1.019], [3.068, 5.338, 7.34], [6.197, 2.593, 4.943], [9.379, 6.506, 2.693], [3.266, 7.533, 2.867], [4.19, 4.629, 2.571], [2.299, 0.276, 4.728], [7.763, 3.451, 9.799]]}}, "run_times": ["melt and quench on the learned potential PET-MAD-S 1.6 (with VASP's single points, to correct its pressure), 6 runs (99 atoms): 2,611 to 7,047 s each on 16 vCPUs (AMD EPYC).", "r²SCAN+rVV10 relaxation in VASP, 6 runs (99 atoms): 948 to 2,431 s each on 16 vCPUs (AMD EPYC, Intel Xeon).", "r²SCAN response to a field in VASP, 4 runs (99 atoms): 2,115 to 3,716 s each on 16 vCPUs (AMD EPYC).", "r²SCAN+rVV10 force constants in VASP, 4 runs (99 atoms): 1,141 to 1,632 s each on 16 vCPUs (AMD EPYC).", "r²SCAN+rVV10 elastic constants in VASP, 6 runs (99 atoms): 1,339 to 2,789 s each on 16 vCPUs (AMD EPYC, Intel Xeon).", "HSE06 levels in VASP, 4 runs (99 atoms): 268 to 425 s each on 16 vCPUs (AMD EPYC).", "r²SCAN optical spectrum in VASP, 4 runs (99 atoms): 1,278 to 2,394 s each on 16 vCPUs (AMD EPYC, Intel Xeon)."]}